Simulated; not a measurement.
{"formula": "Ag2MgSiTe4", "space_group": "I-42m", "property": "point defect", "of": {"defect": "F on Te's site"}, "method": {"name": "r²SCAN+rVV10 supercell at one k-point, searched from several starting structures in PBEsol, corrected for its size, and set against HSE06's band edges", "program": "VASP 6.6.1, with our DFT code for the band edges and the permittivity, and pydefect 0.10.1 for the correction"}, "notes": ["Charges from +1 to −1 were calculated, in a supercell of 48 atoms whose images lie 11.7 Å apart. There, at one mean-value k-point, away from Γ, VASP relaxed twelve defect structures with PBEsol, and then, with r²SCAN+rVV10, the best at each charge that the defect held. A relaxation stops, often at its first step in the second functional, once it is predicted to gain under 4 meV more in the first or 8 meV in the second, and that gain is counted. One that runs out of steps may have up to 50 meV left. The size correction (after Kumagai and Oba) uses a static permittivity of 9.8 to 9.9 by axis.", "F₂ is taken as no richer than at 1000 K and 1 bar, and all else is at 0 K.", "Only the nearest neighbours are listed, so longer bonds may be left out.", "The remaining notes are on the crystal's structure and ground state.", "r²SCAN+rVV10 puts Cu's and Ag's filled d levels too high, so such a compound's gap is typically 0.6 to 1.1 eV too narrow, and can close.", "With spin–orbit coupling a gap in r²SCAN+rVV10 is usually too narrow, so it needn't be nearer the real one than the gap without."], "structure": {"cell": {"a": 6.27, "c": 12.535}, "sites": [["Ag", "4d", 0, 0.5, 0.25], ["Mg", "2a", 0, 0, 0], ["Si", "2b", 0, 0, 0.5], ["Te", "8i", 0.2297, 0.2297, 0.3799]], "relaxed_in": "r²SCAN+rVV10", "starting_structure": "a calculated one, made by putting other elements into a structure from the Materials Project or the Crystallography Open Database and relaxing it with the learned potential PET-OMat"}, "values": {"host_band_gap_eV": 1.42, "stable_charges": [1, -1], "transition_levels": [{"charges": "+1/-1", "above_valence_band_eV": 0.63, "below_conduction_band_eV": 0.79}], "formation_energy_with_fermi_level_at_valence_band_top_eV": {"+1": 1.69, "-1": 2.96}, "formation_energy_with_fermi_level_in_mid_gap_eV": 2.25, "growth_for_these_energies": {"favours_the_defect": "most", "chemical_potentials_from_elements_at_0_K_eV": {"F": -4.82, "Te": -0.09}, "in_equilibrium_with": ["the phases into which the crystal would decompose, in its place", "solid MgTe₂ from the Materials Project", "solid MgF₂ from the Materials Project"]}}, "ground_state": {"method": "r²SCAN+rVV10", "program": "our DFT code", "energy_above_hull_meV_per_atom": 30, "magnetic_order": "none"}, "notes_on_the_results": {"notes": ["Aligned by the mean electrostatic potential, HSE06's valence-band top lies 0.31 eV below r²SCAN+rVV10's, and its conduction-band bottom 0.14 eV above r²SCAN+rVV10's, whose gap is 0.97 eV with the supercell's settings. These values leave out spin–orbit coupling, which narrows the ground state's gap by 0.18 eV. Unless it is said below, a deep level stays put while those edges move, so its depth changes by that edge's shift.", "The level (+1/−1) takes more than one electron at once (negative U), and there the charge 0 lies 0.56 eV higher by a hydrogen-like estimate.", "At a charge of +1, it has 1 Si at 1.62 Å, where Te had 1 Si at 2.53 Å, 2 Ag at 2.76 Å and 1 Mg at 2.83 Å (of which 2 Ag are now 3.93 to 3.98 Å away and 1 Mg is now 5.11 Å away), and lies 1.1 Å off the site, and one Mg atom has moved 1.8 Å away from the defect's site. At a charge of −1, it has 1 Mg at 1.82 Å and 2 Ag at 2.51 to 2.63 Å, where Te had 1 Si at 2.53 Å, 2 Ag at 2.76 Å and 1 Mg at 2.83 Å (of which 1 Si is now 3.59 Å away), and lies 1.3 Å off the site, and one Ag atom has moved 1.6 Å towards the defect's site.", "These energies put the crystal 30 meV per atom above its competing phases of other formulas, which is within the functional's error, so it is taken as level with them, which narrows the chemical potentials' range or fixes them."], "on_the_method": {"known_error": "Twenty donors' levels were 0.15 eV from measured ones on average, but the seven deeper than 0.1 eV were 0.4 off and the worst 1.4; formation energies were 0.5 eV off for Schottky and Frenkel pairs, nearly all in halides, and a like calculation of neutral oxygen vacancies was 0.8 eV off."}}, "run_times": {"this_property": ["Our DFT code, r²SCAN single point, 2 runs (8 atoms): 10 s (36 k-points) and 12 s (147 k-points) on 4 vCPUs (AMD EPYC).", "Our DFT code, r²SCAN single point with band energies, 2 runs (8 atoms, 36 k-points): 12 s (bands at 17 k-points) and 16 s (bands at 39 k-points) on 4 vCPUs (AMD EPYC).", "Our DFT code, HSE06 single point with band energies (8 atoms, 75 k-points, bands at 3 k-points): 78 s on 16 vCPUs (AMD EPYC).", "Our DFT code, r²SCAN single point with band energies (8 atoms, 75 k-points, bands at 4 k-points): 12 s on 4 vCPUs (Intel Xeon Platinum 8488C).", "Our DFT code, r²SCAN DFPT Γ-point phonons, permittivity and Born charges with their ground state (8 atoms, 5×5×5 k-mesh, 7×7×7 k-mesh for the density and further k-points of its own for the field's response): 4.6 min on 4 vCPUs (Intel Xeon 6975P-C).", "pydefect, finite-size charge corrections, 10 runs: 2 to 3 s each on 4 vCPUs (AMD EPYC), summing to 28 s.", "Its runs, timed or not, include those on the perfect crystal, and any on an element, but not those behind its hull of competing phases."]}}